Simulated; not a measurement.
{"material": "amorphous SiO₂/largely crystalline HfO₂ with an oxide layer of 75% In and 25% Ti", "family": "dipole layers between amorphous silica and largely crystalline hafnia", "design": {"dopant": "In", "codopant": "Ti", "share": 25}, "added_cations_1e14_per_cm2": {"In": 5.44, "Ti": 1.81}, "method": "Learned potentials made this structure. NEP89 quenched the two films, and PET-MAD relaxed them, and then, with every mass set to 25 u, melted the middle of the stack at 5000 K, held it at 3200 K for 4.5 ps, cooled it to 1400 K in 9 ps and then to 100 K, and relaxed it. r²SCAN at 500 eV (PAW, Γ point, dipole correction) then relaxed it for up to 12 steps, towards 0.12 eV/Å. Atoms tagged 0 stayed where the potentials put them, and those tagged 2 moved as one body. The undoped stacks' and crystalline oxides' values were calculated beforehand in the DFT code, with the same PAW files. A threshold shift is the vacuum step of a blank, which is the same stack with a layer of HfO₂, less this stack's.", "check_against_measurements": "This method missed its check: for six elements, differences between mean shifts were 0.32 V off, where 0.25 was allowed and predicting no change gives 0.44. That supports a large change's direction, and not its size. The other quantities are unchecked. No measured shift was compared for In. Measured with Ti alone, in other stacks: about +0.25 V for 1 nm of its oxide (Maeng et al., Applied Physics Letters 96, 082905, 2010).", "limits": "There is no silicon channel, gate metal or fixed charge, and the layer was put at the interface by hand. The potentials have no explicit long-range electrostatics. PET-MAD's energies favour large dipoles more than r²SCAN's do, so it probably exaggerates differences between layers. The slab's free faces can set its gap. The melt's height is fixed by an assumed volume for each oxide, which the added thickness mostly repeats.", "note": "This is one small glass. Its step scatters from glass to glass by 0.6 to 1.2 V, depending on the layer, so only the mean of many is a prediction. A state's shares are as the DFT code divides it among the atoms, and another division would give other shares.", "zero_of_the_shifts": "The blank only adds HfO₂ to HfO₂, which should shift nothing, yet its vacuum step lies 0.26 ± 0.05 V from that of the stack with no layer, for an unknown cause. So the zero of these shifts is unsure by about that much, and those from the blank were mostly more negative than the measured ones. This layer's mean shift is negative from the blank and positive from the stack with no layer, so the calculation doesn't show which way it moves a threshold.", "threshold_shift_of_all_cells_V": {"mean": -0.043, "standard_error": 0.065, "cells": 127, "mean_from_the_stack_with_no_layer": 0.22}, "r2SCAN": {"vacuum_step_hafnia_less_silica_eV": -1.565, "slab_gap_eV": 2.931, "highest_filled_state_shares": {"O": 0.95, "Si": 0.0, "Hf": 0.03, "Ti": 0.0, "In": 0.02}, "lowest_empty_state_shares": {"O": 0.33, "Si": 0.01, "Hf": 0.03, "Ti": 0.44, "In": 0.19}, "threshold_shift_V": -0.434, "largest_force_left_eV_per_angstrom": 0.085, "dopants": {"In": {"effective_coordination_number": 4.48, "oxygen_bond_angstrom": 2.113, "share_of_its_oxygens_on_Si": 0.33, "share_of_its_oxygens_on_Hf": 0.67}, "Ti": {"effective_coordination_number": 3.91, "oxygen_bond_angstrom": 1.855, "share_of_its_oxygens_on_Si": 0.11, "share_of_its_oxygens_on_Hf": 0.89}}, "Si_O_Si_bridges": 42, "oxygens_on_one_Si": 12, "O_O_bonds": 0}, "HSE06_on_that_structure": {"vacuum_step_hafnia_less_silica_eV": -1.65, "slab_gap_eV": 4.104}, "structure_from_the_learned_potentials": {"cell_angstrom": [10.5, 10.5, 29.0], "elements": "O O O O Si O O Si O O O Si O O Si O O Si O O O O O O O O O O Si O Si O Si O O Si O Si O O O O Si O Si O O Si O O Si Si Si O O Si O O O O O Si Si O Si Si O Si Si Si O O O O O O O O O O O Hf Hf O Hf Hf O O O O O O O O O O O O O Hf O Hf O Hf O O O Hf O O O O Hf O O O O O Hf O Hf O Hf Hf Hf Hf Hf Hf Hf Hf O O O Hf Hf O O Hf O O O Hf O Hf O Ti Ti O O In O O In O O O In O O In O O O In In", "tags": "101111010100111100110011010010011000100010010101010101110000000101001001112111112221212111222121222222121211122211112212112111112122122222221112111111111111111111111", "positions_angstrom": [[1.033, 2.014, 9.781], [8.316, 8.392, 5.417], [5.831, 0.442, 10.586], [1.258, 0.042, 11.998], [2.843, 10.319, 11.661], [9.937, 5.364, 18.119], [6.318, 6.711, 5.238], [4.658, 3.652, 10.278], [1.421, 1.264, 5.492], [9.534, 0.732, 10.845], [6.534, 1.057, 5.917], [5.37, 5.598, 5.93], [7.271, 9.973, 13.133], [4.484, 4.962, 9.369], [10.306, 6.802, 11.286], [10.439, 2.944, 12.039], [9.181, 1.003, 5.558], [1.27, 0.757, 8.789], [6.007, 3.541, 11.282], [9.357, 8.694, 14.988], [0.269, 9.429, 5.693], [5.67, 9.144, 5.725], [10.148, 5.882, 12.611], [3.348, 7.363, 9.236], [2.613, 5.385, 7.533], [7.24, 3.755, 13.855], [7.86, 4.992, 8.094], [8.038, 2.604, 7.275], [5.926, 3.607, 12.907], [3.978, 0.631, 5.693], [2.709, 4.539, 6.149], [2.293, 5.112, 13.387], [2.858, 7.328, 10.793], [3.137, 3.019, 6.446], [5.168, 0.045, 7.99], [8.206, 8.943, 8.317], [3.04, 8.722, 11.551], [0.126, 0.5, 6.076], [1.202, 4.577, 5.557], [2.591, 0.856, 7.862], [3.467, 3.753, 11.414], [9.595, 8.329, 7.739], [6.825, 8.054, 6.0], [9.387, 6.137, 10.09], [2.78, 1.459, 6.361], [3.332, 0.376, 10.2], [8.992, 4.563, 5.755], [3.569, 5.032, 12.467], [10.44, 6.802, 5.764], [4.668, 2.386, 9.282], [10.389, 5.257, 6.237], [0.158, 9.911, 10.992], [3.793, 6.082, 8.374], [0.923, 9.848, 9.562], [9.334, 3.475, 9.728], [7.957, 7.934, 15.188], [3.939, 5.173, 5.261], [8.042, 10.459, 7.752], [7.034, 8.044, 7.628], [0.086, 0.824, 7.688], [4.993, 6.322, 7.331], [9.786, 8.22, 6.123], [7.77, 4.099, 6.745], [8.125, 8.837, 9.877], [9.235, 4.966, 8.964], [4.765, 0.757, 9.44], [6.305, 4.276, 6.086], [5.329, 0.082, 6.367], [10.172, 2.378, 10.586], [7.97, 1.132, 6.64], [10.423, 5.112, 7.872], [1.358, 6.736, 10.785], [4.615, 1.637, 18.022], [4.813, 3.651, 19.811], [5.678, 7.151, 23.708], [9.709, 7.268, 20.138], [2.086, 5.073, 17.74], [10.21, 2.35, 17.74], [4.512, 0.122, 20.195], [1.785, 0.33, 19.789], [8.44, 1.899, 21.945], [1.72, 8.896, 23.334], [4.306, 0.148, 22.234], [4.417, 8.997, 17.856], [9.554, 3.65, 22.234], [5.896, 10.262, 16.803], [5.718, 5.394, 21.752], [4.631, 3.373, 16.091], [7.557, 3.964, 16.513], [4.469, 7.164, 20.162], [8.119, 7.146, 23.76], [2.868, 0.147, 23.758], [3.191, 5.398, 21.946], [1.67, 9.329, 17.833], [0.427, 7.149, 23.706], [1.981, 3.344, 19.507], [5.678, 3.647, 23.709], [0.47, 8.896, 21.749], [2.868, 3.647, 23.762], [1.719, 5.397, 23.334], [8.119, 0.147, 23.758], [6.972, 8.896, 23.335], [1.62, 2.671, 14.438], [1.72, 1.895, 23.334], [1.683, 7.133, 19.391], [0.468, 5.398, 21.748], [9.801, 0.142, 20.096], [0.403, 8.969, 16.203], [3.602, 0.454, 12.916], [3.191, 1.898, 21.945], [8.442, 8.896, 21.945], [8.439, 5.398, 21.944], [0.915, 5.208, 19.465], [4.536, 5.554, 17.95], [0.495, 0.479, 15.744], [6.862, 1.351, 16.016], [8.119, 3.649, 23.761], [5.718, 1.889, 21.752], [8.665, 3.662, 18.261], [0.468, 1.888, 21.75], [5.684, 5.621, 19.56], [6.805, 7.501, 19.106], [6.971, 1.895, 23.336], [5.478, 8.878, 19.643], [0.561, 4.201, 13.406], [3.512, 3.687, 18.001], [0.478, 1.826, 19.68], [8.629, 6.934, 18.45], [4.305, 3.648, 22.238], [5.815, 1.694, 19.632], [2.868, 7.147, 23.759], [5.719, 8.895, 21.751], [2.31, 2.108, 16.959], [9.556, 0.148, 22.233], [6.971, 5.397, 23.336], [3.191, 8.897, 21.944], [0.428, 3.649, 23.704], [4.306, 7.149, 22.235], [5.678, 0.148, 23.707], [0.427, 0.148, 23.706], [6.588, 10.367, 18.713], [0.528, 8.964, 19.566], [7.529, 2.376, 19.137], [9.556, 7.148, 22.232], [6.76, 8.91, 15.728], [0.655, 2.182, 16.06], [6.355, 2.965, 15.557], [1.745, 7.6, 15.892], [10.102, 8.466, 11.491], [3.458, 1.971, 14.872], [10.041, 3.963, 15.105], [4.417, 0.208, 15.464], [7.582, 10.198, 11.191], [3.836, 6.368, 11.626], [4.917, 4.794, 13.339], [9.876, 3.636, 20.088], [8.384, 5.233, 14.942], [8.24, 6.84, 16.443], [7.544, 5.161, 19.05], [2.846, 7.12, 17.574], [7.579, 6.875, 14.031], [5.362, 2.262, 13.714], [9.792, 8.573, 17.9], [3.077, 0.255, 18.203], [5.471, 0.042, 13.604]]}, "structure_after_r2SCAN": {"cell_angstrom": [10.5, 10.5, 29.0], "elements": "O O O O Si O O Si O O O Si O O Si O O Si O O O O O O O O O O Si O Si O Si O O Si O Si O O O O Si O Si O O Si O O Si Si Si O O Si O O O O O Si Si O Si Si O Si Si Si O O O O O O O O O O O Hf Hf O Hf Hf O O O O O O O O O O O O O Hf O Hf O Hf O O O Hf O O O O Hf O O O O O Hf O Hf O Hf Hf Hf Hf Hf Hf Hf Hf O O O Hf Hf O O Hf O O O Hf O Hf O Ti Ti O O In O O In O O O In O O In O O O In In", "tags": "101111010100111100110011010010011000100010010101010101110000000101001001112111112221212111222121222222121211122211112212112111112122122222221112111111111111111111111", "positions_angstrom": [[1.046, 2.034, 9.761], [8.316, 8.392, 5.417], [5.833, 0.398, 10.591], [1.292, 0.086, 12.0], [2.879, 10.382, 11.655], [10.028, 5.687, 18.036], [6.318, 6.711, 5.238], [4.709, 3.681, 10.265], [1.421, 1.264, 5.492], [9.559, 0.776, 10.854], [6.534, 1.057, 5.917], [5.37, 5.598, 5.93], [7.34, 10.181, 13.142], [4.491, 4.973, 9.352], [10.3, 6.871, 11.271], [10.492, 3.02, 12.004], [9.181, 1.003, 5.558], [1.27, 0.757, 8.789], [6.083, 3.652, 11.228], [9.436, 8.965, 14.91], [0.269, 9.429, 5.693], [5.67, 9.144, 5.725], [10.126, 5.983, 12.624], [3.322, 7.391, 9.183], [2.613, 5.385, 7.533], [7.34, 3.991, 13.77], [7.86, 4.992, 8.094], [8.038, 2.604, 7.275], [6.02, 3.777, 12.847], [3.978, 0.631, 5.693], [2.709, 4.539, 6.149], [2.34, 5.271, 13.302], [2.865, 7.403, 10.748], [3.137, 3.019, 6.446], [5.168, 0.045, 7.99], [8.206, 8.943, 8.317], [3.075, 8.788, 11.516], [0.126, 0.5, 6.076], [1.202, 4.577, 5.557], [2.591, 0.856, 7.862], [3.539, 3.802, 11.426], [9.595, 8.329, 7.739], [6.825, 8.054, 6.0], [9.409, 6.147, 10.087], [2.78, 1.459, 6.361], [3.335, 0.438, 10.185], [8.992, 4.563, 5.755], [3.632, 5.139, 12.41], [10.44, 6.802, 5.764], [4.737, 2.398, 9.294], [10.389, 5.257, 6.237], [0.177, 9.965, 11.012], [3.793, 6.082, 8.374], [0.929, 9.862, 9.577], [9.33, 3.482, 9.721], [8.029, 8.214, 15.108], [3.939, 5.173, 5.261], [8.042, 10.459, 7.752], [7.034, 8.044, 7.628], [0.086, 0.824, 7.688], [4.993, 6.322, 7.331], [9.786, 8.22, 6.123], [7.77, 4.099, 6.745], [8.12, 8.835, 9.877], [9.235, 4.966, 8.964], [4.785, 0.766, 9.44], [6.305, 4.276, 6.086], [5.329, 0.082, 6.367], [10.193, 2.404, 10.576], [7.97, 1.132, 6.64], [10.423, 5.112, 7.872], [1.362, 6.816, 10.8], [4.702, 1.952, 17.953], [4.907, 3.977, 19.723], [5.758, 7.492, 23.632], [9.782, 7.601, 20.053], [2.174, 5.394, 17.663], [10.303, 2.666, 17.686], [4.597, 0.454, 20.119], [1.874, 0.658, 19.744], [8.521, 2.24, 21.87], [1.801, 9.237, 23.259], [4.387, 0.489, 22.16], [4.489, 9.308, 17.808], [9.635, 3.99, 22.159], [5.988, 10.55, 16.756], [5.799, 5.735, 21.676], [4.724, 3.659, 16.017], [7.662, 4.277, 16.407], [4.552, 7.495, 20.085], [8.2, 7.486, 23.685], [2.949, 0.488, 23.683], [3.272, 5.739, 21.871], [1.702, 9.697, 17.761], [0.508, 7.49, 23.631], [2.072, 3.681, 19.439], [5.758, 3.988, 23.634], [0.551, 9.236, 21.674], [2.949, 3.988, 23.687], [1.8, 5.738, 23.259], [8.2, 0.488, 23.683], [7.053, 9.237, 23.26], [1.722, 2.862, 14.368], [1.801, 2.236, 23.259], [1.762, 7.47, 19.29], [0.549, 5.739, 21.673], [9.879, 0.482, 20.014], [0.478, 9.272, 16.125], [3.64, 0.56, 12.883], [3.272, 2.239, 21.87], [8.523, 9.237, 21.87], [8.52, 5.739, 21.869], [0.993, 5.542, 19.386], [4.632, 5.868, 17.871], [0.527, 0.787, 15.692], [6.947, 1.641, 15.985], [8.2, 3.99, 23.686], [5.799, 2.23, 21.677], [8.752, 3.986, 18.176], [0.548, 2.229, 21.675], [5.776, 5.957, 19.482], [6.896, 7.817, 19.05], [7.052, 2.236, 23.261], [5.57, 9.201, 19.585], [0.636, 4.304, 13.339], [3.596, 4.01, 17.936], [0.574, 2.154, 19.617], [8.713, 7.247, 18.362], [4.386, 3.989, 22.163], [5.901, 2.027, 19.562], [2.949, 7.488, 23.684], [5.8, 9.236, 21.676], [2.393, 2.416, 16.89], [9.637, 0.489, 22.158], [7.052, 5.738, 23.261], [3.272, 9.238, 21.87], [0.509, 3.99, 23.629], [4.387, 7.49, 22.16], [5.759, 0.489, 23.632], [0.508, 0.488, 23.631], [6.68, 10.68, 18.651], [0.582, 9.301, 19.479], [7.608, 2.697, 19.031], [9.637, 7.489, 22.158], [6.834, 9.183, 15.674], [0.712, 2.481, 16.008], [6.457, 3.25, 15.501], [1.853, 7.932, 15.83], [10.089, 8.53, 11.498], [3.563, 2.222, 14.87], [10.125, 4.163, 15.045], [4.491, 0.453, 15.432], [7.611, 10.194, 11.191], [3.887, 6.444, 11.526], [4.988, 4.948, 13.275], [9.953, 3.968, 20.007], [8.505, 5.512, 14.791], [8.321, 7.105, 16.344], [7.626, 5.476, 18.952], [2.964, 7.434, 17.493], [7.649, 7.166, 13.936], [5.464, 2.446, 13.672], [9.853, 8.892, 17.81], [3.155, 0.574, 18.142], [5.517, 0.229, 13.562]]}, "run_times": ["melt and quench of 2 cells with the learned potential PET-MAD, 64 runs (165 atoms): 2,012 to 5,506 s each on 4 vCPUs (AMD EPYC, Intel Xeon).", "r²SCAN relaxation, 127 runs (165 atoms): 102 to 1,129 s each on 16 vCPUs (AMD EPYC, Intel Xeon).", "HSE06 single point, 4 runs (165 atoms): 474 to 1,427 s each on 16 vCPUs (AMD EPYC, Intel Xeon)."]}